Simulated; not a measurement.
{"formula": "Hf5ZrRu4", "space_group": "P4/mmm", "property": "relaxed structure and formation energy", "method": {"name": "r²SCAN", "program": "dft", "known_error": "On alloys and other crystals with few anions or none in our tests, it missed measured formation enthalpies by 0.05 eV per atom and volumes by 1.5% on average. Its competing phases and elements may have used any of our builds. Put on one zero, their energies agreed within 0.13 meV per atom in nine of ten, but about one magnetic run in fifty ended in another state."}, "notes": ["A learned potential took the relaxation's first steps, and DFT finished it. No distortion of lower symmetry was looked for, except any that an order of spins or orbitals brings, so the crystal may be unstable against one.", "The values with spin–orbit coupling rest on a further run, with no atom moved. All the others leave it out.", "The hull is built from a list of measured and predicted phases of these elements, in the same method. Most of those were relaxed by a learned potential and then loosely by DFT, which in a few left the potential's cell as it was.", "In our tests the cohesive energies of 22 transition metals missed by 0.4 eV per atom on average, and a compound carries its elements' errors in proportion.", "The states at the Fermi level are averaged over about 0.1 eV.", "A label such as Hf1 counts that element's sites, in the structure's order.", "The formation energy is relative to hcp Hf, ω-Zr (lower in r²SCAN than its usual form) and hcp Ru.", "Our list of phases has no other structure of this formula, so none was compared."], "structure": {"cell": {"a": 3.234, "c": 17.154}, "sites": [["Hf", "1a", 0, 0, 0], ["Hf", "2g", 0, 0, 0.1886], ["Hf", "2g", 0, 0, 0.3764], ["Zr", "1d", 0.5, 0.5, 0.5], ["Ru", "2h", 0.5, 0.5, 0.0941], ["Ru", "2h", 0.5, 0.5, 0.2822]], "relaxed_in": "r²SCAN", "before_relaxation": {"source": "a calculated one from the Alexandria database", "space_group": "P4/mmm", "cell": {"a": 3.242, "c": 17.226}, "sites": [["Hf", "1a", 0, 0, 0], ["Hf", "2g", 0, 0, 0.189], ["Hf", "2g", 0, 0, 0.377], ["Zr", "1d", 0.5, 0.5, 0.5], ["Ru", "2h", 0.5, 0.5, 0.0942], ["Ru", "2h", 0.5, 0.5, 0.2826]]}}, "values": {"formation_energy_eV_per_atom": -0.673, "energy_above_hull_meV_per_atom": 23, "cohesive_energy_eV_per_atom": 6.94, "band_gap_eV": 0.0, "states_at_fermi_level_per_eV_per_atom": 0.38, "unenhanced_sommerfeld_coefficient_mJ_per_K2_per_mol_of_atoms": 0.89, "density_g_per_cm3": 12.84, "volume_Å3_per_atom": 17.94, "magnetic_order": "none", "formation_energy_with_spin_orbit_eV_per_atom": -0.682, "band_gap_with_spin_orbit_eV": 0.0, "states_at_fermi_level_with_spin_orbit_per_eV_per_atom": 0.41, "dimensions_of_bonding": 3, "is_polar": false, "nearest_neighbours_Å": {"Hf–Ru": 2.79, "Hf–Zr": 3.12}, "neighbours": {"Hf1": "8 Ru at 2.80 Å and 6 Hf (4 at 3.23 and 2 at 3.24 Å)", "Hf2": "8 Ru (4 at 2.79 and 4 at 2.80 Å) and 6 Hf (1 at 3.22, 4 at 3.23 and 1 at 3.24 Å)", "Hf3": "4 Ru at 2.80 Å, 4 Zr at 3.12 Å and 5 Hf (1 at 3.22 and 4 at 3.23 Å)", "Zr": "8 Hf at 3.12 Å and 4 Zr at 3.23 Å [cuboctahedron]", "Ru1": "8 Hf at 2.80 Å and 6 Ru at 3.23 Å", "Ru2": "8 Hf (4 at 2.79 and 4 at 2.80 Å) and 5 Ru at 3.23 Å"}, "shortest_distances_of_other_pairs_Å": {"Zr–Ru": 3.74}, "lowest_mixture_of_other_formulas": [{"formula": "HfRu", "space_group": "Pm-3m", "share_of_atoms": 0.8, "formation_energy_eV_per_atom": -0.864, "structure_is_from": "the Materials Project"}, {"formula": "HfZr2", "space_group": "P6/mmm", "share_of_atoms": 0.15, "formation_energy_eV_per_atom": -0.03, "structure_is_from": "OQMD"}, {"formula": "Hf", "share_of_atoms": 0.05}], "energy_above_that_mixture_meV_per_atom": 23}, "notes_on_the_results": {"notes": ["No lower state came from starting with parallel or opposed spins."]}, "run_times": {"relaxation_and_ground_state": ["The learned potential PET-MAD, first guess at the structure, which DFT may not use (10 atoms): 13 s on 4 vCPUs (Intel Xeon).", "r²SCAN single point, 7 runs (10 atoms): from 12 s (196 k-points, light settings) to 28 s (196 k-points, spin-polarised, light settings) on 4 vCPUs (AMD EPYC), summing to 2.3 min.", "r²SCAN single point, 4 runs (20 atoms, spin-polarised, light settings): from 15 s (128 k-points) to 19 s (98 k-points) on 16 vCPUs (AMD EPYC), summing to 70 s.", "r²SCAN relaxation, 2 runs (10 atoms): 11 s (256 k-points, 5 steps) and 13 s (484 k-points, 4 steps) on 16 vCPUs (AMD EPYC).", "r²SCAN single point with band energies (10 atoms, 288 k-points, bands at 141 k-points): 17 s on 16 vCPUs (AMD EPYC).", "r²SCAN single point with density of states (10 atoms, 98 k-points, 784-point k-mesh for the density of states): 22 s on 4 vCPUs (AMD EPYC).", "r²SCAN+SOC single point with density of states (10 atoms, 98 k-points, 784-point k-mesh for the density of states): 29 s on 16 vCPUs (AMD EPYC).", "Together these used 49 vCPU-minutes."]}}